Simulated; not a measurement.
{"series": "Ions by the loss of X from FeCpX, in the gas", "what_changes": "the ligand X", "about": "These values are gathered from the members' own records, and the series may have further members that aren't given here. A pair of members is compared in the methods that have both. The methods disagree on it if two put it in opposite orders, each by more than any stated margin, and it's otherwise too close to tell if one is within that margin. Signs are counted likewise. A percentage is null where the mean size is within the margin. Agreement between methods doesn't show that they're right.", "quantities": [{"quantity": "the threshold at 0 K of dissociative attachment, with the electron on what is lost, in eV", "methods_and_checks": ["A threshold is the least energy that an electron has to bring for the parts at rest, with no barrier or resonance calculated, and a negative one means that the step gives out energy. Single points in PySCF, in a triple-zeta basis with diffuse functions (quadruple zeta for CCSD(T)), on ωB97X-D3(BJ) structures, with a shared spin–orbit shift and, unless the value is vertical, zero-point energy. A member may never have been made. Each ion has the lowest form that any start reached. Other isomers weren't searched for, and may lie lower. Thresholds of attachment aren't checked against measurements."], "members": [{"member": "e⁻ + FeCp2 → FeCp + Cp⁻ (X = Cp)", "note": "ωB97M-V is 0.68 eV from CCSD(T) for this value, so the main value is unsure. CCSD(T) is unsure, since its triples move it by 1.34 eV for this value. Its own record has more doubts.", "ωB97M-V": 2.47, "PBE0-D3(BJ)": 2.13, "r²SCAN-D4": 2.88, "B2GP-PLYP-D3(BJ)": 2.91, "CCSD(T)": 3.15}, {"member": "e⁻ + FeCpH → FeCp + H⁻ (X = H)", "note": "The quartet of FeCp lies too close to its sextet to be sure of its spin.", "ωB97M-V": 2.51, "PBE0-D3(BJ)": 2.43, "r²SCAN-D4": 2.41, "B2GP-PLYP-D3(BJ)": 2.54, "CCSD(T)": 2.41}, {"member": "e⁻ + FeCpCl → FeCp + Cl⁻ (X = Cl)", "note": "The quartet of FeCp lies too close to its sextet to be sure of its spin.", "ωB97M-V": 1.32, "PBE0-D3(BJ)": 1.21, "r²SCAN-D4": 1.22, "B2GP-PLYP-D3(BJ)": 1.21, "CCSD(T)": 1.23}, {"member": "e⁻ + FeCp(NH2) → FeCp + NH2⁻ (X = NH2, amido)", "note": "The quartet of FeCp lies too close to its sextet to be sure of its spin.", "ωB97M-V": 3.1, "PBE0-D3(BJ)": 2.99, "r²SCAN-D4": 2.99, "B2GP-PLYP-D3(BJ)": 2.95, "CCSD(T)": 2.96}, {"member": "e⁻ + FeCp(OH) → FeCp + OH⁻ (X = OH, hydroxo)", "note": "The quartet of FeCp lies too close to its sextet to be sure of its spin.", "ωB97M-V": 2.92, "PBE0-D3(BJ)": 2.8, "r²SCAN-D4": 2.83, "B2GP-PLYP-D3(BJ)": 2.74, "CCSD(T)": 2.79}], "agreement": {"margin": 0.05, "all methods": {"on_each_member's_sign": {"agree": 5, "disagree": 0}, "on_each_pair's_order": {"agree": 7, "disagree": 3}}, "PBE0-D3(BJ) against ωB97M-V": {"on_each_member's_sign": {"agree": 5, "disagree": 0}, "on_each_pair's_order": {"agree": 9, "disagree": 0, "too_close_to_tell": 1}, "mean_difference": -0.152, "mean_absolute_difference_as_percent_of_the_mean_size": 6.2, "mean_absolute_difference_in_changes_between_members_as_percent_of_their_mean_size": 13.2}, "r²SCAN-D4 against ωB97M-V": {"on_each_member's_sign": {"agree": 5, "disagree": 0}, "on_each_pair's_order": {"agree": 8, "disagree": 0, "too_close_to_tell": 2}, "mean_difference": 0.002, "mean_absolute_difference_as_percent_of_the_mean_size": 6.6, "mean_absolute_difference_in_changes_between_members_as_percent_of_their_mean_size": 26.2}, "B2GP-PLYP-D3(BJ) against ωB97M-V": {"on_each_member's_sign": {"agree": 5, "disagree": 0}, "on_each_pair's_order": {"agree": 7, "disagree": 1, "too_close_to_tell": 2}, "mean_difference": 0.006, "mean_absolute_difference_as_percent_of_the_mean_size": 7.4, "mean_absolute_difference_in_changes_between_members_as_percent_of_their_mean_size": 35.4}, "CCSD(T) against ωB97M-V": {"on_each_member's_sign": {"agree": 5, "disagree": 0}, "on_each_pair's_order": {"agree": 7, "disagree": 2, "too_close_to_tell": 1}, "mean_difference": 0.044, "mean_absolute_difference_as_percent_of_the_mean_size": 9.3, "mean_absolute_difference_in_changes_between_members_as_percent_of_their_mean_size": 41.9}}}, {"quantity": "the threshold at 0 K of dissociative ionisation, in eV", "methods_and_checks": ["A threshold is the least energy that an electron has to bring for the parts at rest, with no barrier or resonance calculated, and a negative one means that the step gives out energy. Single points in PySCF, in a triple-zeta basis with diffuse functions (quadruple zeta for CCSD(T)), on ωB97X-D3(BJ) structures, with a shared spin–orbit shift and, unless the value is vertical, zero-point energy. A member may never have been made. Each ion has the lowest form that any start reached. Other isomers weren't searched for, and may lie lower. The check that follows covers only the members that are marked as within it. On 16 measured thresholds of dissociative ionisation (of halomethanes, three hydrides and three carbonyls), ωB97M-V is off by a mean of 0.25 eV (2.1%), which passes the limit of 3% that was set beforehand, as do its trends."], "members": [{"member": "e⁻ + FeCp2 → FeCp⁺ + Cp + 2 e⁻ (X = Cp)", "note": "ωB97M-V is 0.94 eV from CCSD(T) for this value, so the main value is unsure. CCSD(T) is unsure, since its triples move it by 1.44 eV for this value.", "ωB97M-V": 10.75, "PBE0-D3(BJ)": 10.48, "r²SCAN-D4": 11.24, "B2GP-PLYP-D3(BJ)": 11.42, "CCSD(T)": 11.69}, {"member": "e⁻ + FeCpH → FeCp⁺ + H + 2 e⁻ (X = H)", "ωB97M-V": 9.77, "PBE0-D3(BJ)": 9.63, "r²SCAN-D4": 9.76, "B2GP-PLYP-D3(BJ)": 9.72, "CCSD(T)": 9.85}, {"member": "e⁻ + FeCpCl → FeCp⁺ + Cl + 2 e⁻ (X = Cl)", "ωB97M-V": 11.4, "PBE0-D3(BJ)": 11.35, "r²SCAN-D4": 11.46, "B2GP-PLYP-D3(BJ)": 11.39, "CCSD(T)": 11.48}, {"member": "e⁻ + FeCp(NH2) → FeCp⁺ + NH2 + 2 e⁻ (X = NH2, amido)", "ωB97M-V": 10.27, "PBE0-D3(BJ)": 10.15, "r²SCAN-D4": 10.2, "B2GP-PLYP-D3(BJ)": 10.26, "CCSD(T)": 10.4}, {"member": "e⁻ + FeCp(OH) → FeCp⁺ + OH + 2 e⁻ (X = OH, hydroxo)", "ωB97M-V": 11.12, "PBE0-D3(BJ)": 10.99, "r²SCAN-D4": 11.12, "B2GP-PLYP-D3(BJ)": 11.16, "CCSD(T)": 11.3}], "agreement": {"margin": 0.05, "all methods": {"on_each_member's_sign": {"agree": 5, "disagree": 0}, "on_each_pair's_order": {"agree": 8, "disagree": 2}}, "PBE0-D3(BJ) against ωB97M-V": {"on_each_member's_sign": {"agree": 5, "disagree": 0}, "on_each_pair's_order": {"agree": 10, "disagree": 0}, "mean_difference": -0.142, "mean_absolute_difference_as_percent_of_the_mean_size": 1.3, "mean_absolute_difference_in_changes_between_members_as_percent_of_their_mean_size": 11.2}, "r²SCAN-D4 against ωB97M-V": {"on_each_member's_sign": {"agree": 5, "disagree": 0}, "on_each_pair's_order": {"agree": 9, "disagree": 1}, "mean_difference": 0.094, "mean_absolute_difference_as_percent_of_the_mean_size": 1.2, "mean_absolute_difference_in_changes_between_members_as_percent_of_their_mean_size": 29.0}, "B2GP-PLYP-D3(BJ) against ωB97M-V": {"on_each_member's_sign": {"agree": 5, "disagree": 0}, "on_each_pair's_order": {"agree": 8, "disagree": 1, "too_close_to_tell": 1}, "mean_difference": 0.128, "mean_absolute_difference_as_percent_of_the_mean_size": 1.5, "mean_absolute_difference_in_changes_between_members_as_percent_of_their_mean_size": 36.3}, "CCSD(T) against ωB97M-V": {"on_each_member's_sign": {"agree": 5, "disagree": 0}, "on_each_pair's_order": {"agree": 8, "disagree": 2}, "mean_difference": 0.282, "mean_absolute_difference_as_percent_of_the_mean_size": 2.6, "mean_absolute_difference_in_changes_between_members_as_percent_of_their_mean_size": 44.3}}}, {"quantity": "the threshold at 0 K of dissociative attachment, with the electron on what remains, in eV", "methods_and_checks": ["A threshold is the least energy that an electron has to bring for the parts at rest, with no barrier or resonance calculated, and a negative one means that the step gives out energy. Single points in PySCF, in a triple-zeta basis with diffuse functions (quadruple zeta for CCSD(T)), on ωB97X-D3(BJ) structures, with a shared spin–orbit shift and, unless the value is vertical, zero-point energy. A member may never have been made. Each ion has the lowest form that any start reached. Other isomers weren't searched for, and may lie lower. Thresholds of attachment aren't checked against measurements."], "members": [{"member": "e⁻ + FeCp2 → FeCp⁻ + Cp (X = Cp)", "note": "ωB97M-V is 0.80 eV from CCSD(T) for this value, so the main value is unsure. CCSD(T) is unsure, since its triples move it by 1.32 eV for this value.", "ωB97M-V": 3.39, "PBE0-D3(BJ)": 3.22, "r²SCAN-D4": 3.75, "B2GP-PLYP-D3(BJ)": 4.1, "CCSD(T)": 4.19}, {"member": "e⁻ + FeCpH → FeCp⁻ + H (X = H)", "ωB97M-V": 2.41, "PBE0-D3(BJ)": 2.37, "r²SCAN-D4": 2.27, "B2GP-PLYP-D3(BJ)": 2.39, "CCSD(T)": 2.36}, {"member": "e⁻ + FeCpCl → FeCp⁻ + Cl (X = Cl)", "ωB97M-V": 4.04, "PBE0-D3(BJ)": 4.09, "r²SCAN-D4": 3.97, "B2GP-PLYP-D3(BJ)": 4.07, "CCSD(T)": 3.98}, {"member": "e⁻ + FeCp(NH2) → FeCp⁻ + NH2 (X = NH2, amido)", "ωB97M-V": 2.91, "PBE0-D3(BJ)": 2.89, "r²SCAN-D4": 2.71, "B2GP-PLYP-D3(BJ)": 2.94, "CCSD(T)": 2.91}, {"member": "e⁻ + FeCp(OH) → FeCp⁻ + OH (X = OH, hydroxo)", "ωB97M-V": 3.76, "PBE0-D3(BJ)": 3.73, "r²SCAN-D4": 3.63, "B2GP-PLYP-D3(BJ)": 3.83, "CCSD(T)": 3.8}], "agreement": {"margin": 0.05, "all methods": {"on_each_member's_sign": {"agree": 5, "disagree": 0}, "on_each_pair's_order": {"agree": 8, "disagree": 2}}, "PBE0-D3(BJ) against ωB97M-V": {"on_each_member's_sign": {"agree": 5, "disagree": 0}, "on_each_pair's_order": {"agree": 10, "disagree": 0}, "mean_difference": -0.042, "mean_absolute_difference_as_percent_of_the_mean_size": 1.9, "mean_absolute_difference_in_changes_between_members_as_percent_of_their_mean_size": 11.2}, "r²SCAN-D4 against ωB97M-V": {"on_each_member's_sign": {"agree": 5, "disagree": 0}, "on_each_pair's_order": {"agree": 9, "disagree": 1}, "mean_difference": -0.036, "mean_absolute_difference_as_percent_of_the_mean_size": 5.5, "mean_absolute_difference_in_changes_between_members_as_percent_of_their_mean_size": 29.0}, "B2GP-PLYP-D3(BJ) against ωB97M-V": {"on_each_member's_sign": {"agree": 5, "disagree": 0}, "on_each_pair's_order": {"agree": 8, "disagree": 1, "too_close_to_tell": 1}, "mean_difference": 0.164, "mean_absolute_difference_as_percent_of_the_mean_size": 5.2, "mean_absolute_difference_in_changes_between_members_as_percent_of_their_mean_size": 36.5}, "CCSD(T) against ωB97M-V": {"on_each_member's_sign": {"agree": 5, "disagree": 0}, "on_each_pair's_order": {"agree": 8, "disagree": 2}, "mean_difference": 0.146, "mean_absolute_difference_as_percent_of_the_mean_size": 5.8, "mean_absolute_difference_in_changes_between_members_as_percent_of_their_mean_size": 44.0}}}]}